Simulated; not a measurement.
{"formula": "Bi2In2Se5", "space_group": "P-3m1", "property": "optical response and colour of a metal", "method": {"name": "r²SCAN+rVV10", "program": "dft", "known_error": "In our tests on 21 metals, its reflectance near 633 nm missed the measured one by 4 percentage points in the median, but by 19 to 28 in copper, TiN and AuAl₂, and in an earlier test by 38 in VN."}, "notes": ["The spectrum is that of independent particles, without local fields or spin–orbit coupling. The free electrons' damping isn't calculated, but taken as 0.1 eV. The transitions between bands are smeared by 0.1 eV, and their lifetimes, which would smooth peaks and dips, are left out.", "A reflectance is a flat surface's at normal incidence, and the colour is that of its mirror reflection in daylight. They and ε are means over polarisations. The film is free-standing and has that mean ε, and the sunlight is AM1.5G. The sphere is far smaller than the wavelength, and a value for a range is a mean over photon energy.", "Local fields would change ε most for light polarised perpendicular to its layers.", "The lowest plasmon is taken as the first energy at which ε₁ rises through zero with an ε₂ under 2, or under 5 if that zero is sharp. The strongest peak of energy loss can lie far higher. Over 8 eV ε₁ often grazes zero, so the plasmon can be many eV wide, and another zero could have counted. Its energy hasn't been tested against measurement."], "structure": {"cell": {"a": 4.157, "c": 16.326}, "sites": [["Bi", "2c", 0, 0, 0.322], ["In", "2d", "1/3", "2/3", 0.1005], ["Se", "1a", 0, 0, 0], ["Se", "2d", "1/3", "2/3", 0.4157], ["Se", "2d", "1/3", "2/3", 0.799]], "relaxed_in": "r²SCAN+rVV10", "starting_structure": "a calculated one from the Alexandria database"}, "values": {"unscreened_plasma_energy_of_free_electrons_eV": 1.52, "least_unscreened_plasma_energy_over_polarisations_eV": 0.99, "polarisation_of_plasmon_and_onset": "across c", "lowest_plasmon_eV": 15.47, "interband_onset_eV": null, "reflectance_percent": {"450 nm": 48, "550 nm": 48, "633 nm": 49, "650 nm": 48}, "permittivity_at_633_nm": {"ε1": 15, "ε2": 20}, "interband_ε2": {"0.5 eV": 35, "0.75 eV": 17, "1 eV": 8.5, "1.25 eV": 9.3, "1.5 eV": 12, "2 eV": 21, "3 eV": 20, "5 eV": 6.4}, "colour_CIELAB": {"L*": 75, "a*": 1, "b*": 0, "C*": 1}, "sunlight_absorbed_by_an_opaque_piece_percent": 53, "daylight_through_a_10_nm_film_percent": 21, "width_of_hyperbolic_range_eV": 0.0, "absorption_of_a_small_sphere_in_water_um2_per_um3": {"400 to 700 nm": 9.4, "700 to 1350 nm": 3.1}, "mean_interband_ε2_from_800_to_2500_nm": 14}, "ground_state": {"method": "r²SCAN+rVV10", "program": "dft", "energy_above_hull_meV_per_atom": 59, "magnetic_order": "none"}, "notes_on_the_results": {"notes": ["The free electrons' plasma energy is 1.52 eV (1.7 across c and 1.0 along c). The plasmon is given for light polarised across c, where the crystal conducts best. That polarisation's ε₁ first rises through zero at 0.19 eV, but with an ε₂ of 67 that is too damped to count as a plasmon. The lowest zero that is sharp, or has little loss, is the plasmon at 15.47 eV. By axis, the lowest plasmons are: none under 8 eV (a zero at 0.19 eV is too damped) across c and 6.92 eV along c.", "Up to 8 eV, the mean ε₂ of the transitions between bands has a local peak of 22 at 3.2 eV. For light polarised across c, the ε₂ of the transitions between bands is already over 1 at 0.3 eV, the lowest energy that is looked at, so no onset is given. A clear window, in which it stays under 1 just above the plasmon, is looked for only where the plasmon lies under 5 eV.", "At 633 nm, depending on the polarisation, it reflects 50% across c and 46% along c, a contrast of 4 points.", "Between 0.5 and 5 eV, a small sphere of it in water absorbs with its most prominent peak at 0.84 eV, where its cross-section for each volume is 5.6 μm² per μm³ and ε is 1.7 + 10i for the polarisation that absorbs most. By 5 eV that cross-section has risen further, to 79. The sphere's plasmon needs ε₁ near −3.5 and a small ε₂.", "From 6.92 eV to 7.74 eV, ε₁ is negative for one polarisation and positive for another, and that is the widest of several such stretches. But to count as hyperbolic it has to be larger in size than ε₂ in both, and no such range is 0.05 eV wide. Within that stretch it comes nearest at 7.04 eV, where ε is −0.57 + 2.8i across c and 0.31 + 2.6i along c.", "The remaining notes are on the crystal's structure and ground state.", "Spin–orbit coupling takes the ground state's density of states at the Fermi level from 0.16 to 0.22 per eV per atom."]}, "run_times": {"this_property": ["r²SCAN+rVV10 single point with independent-particle optics (9 atoms, 324 k-points, 67 empty bands): 40 min on 4 vCPUs (AMD EPYC)."]}}